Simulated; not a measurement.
{"formula": "Hf3Al3C5", "space_group": "P6_3/mmc", "property": "thermal expansion", "method": {"name": "harmonic phonons by finite displacements in r²SCAN", "program": "Our DFT code for the forces and phonopy 4.13 for the interpolation, with our own scripts for the force constants and sums", "known_error": "In our tests of r²SCAN, 11 of 136 crystals with a measured structure had an imaginary mode, and in 7 crystals whose lowest mode was at 20i to 73i cm⁻¹, VASP's lay within 9 cm⁻¹ of it."}, "notes": ["The electrons are smeared by 0.15 eV, which weakens any anomaly that comes from the Fermi surface.", "In a metal an imaginary mode can depend on the functional: in our test on a compound without moments, one of about 70i cm⁻¹ in r²SCAN was a real 75 in PBEsol.", "The k-points can move a metal's low modes far: in our tests a denser mesh raised one by half in one metal, and made a large imaginary one real in another.", "The values leave out spin–orbit coupling."], "values": {"mean_linear_expansion_at_300_K_1e-6_per_K": null}, "structure": {"cell": {"a": 3.319, "c": 27.392}, "sites": [["Hf", "2a", 0, 0, 0], ["Hf", "4f", "1/3", "2/3", 0.5944], ["Al", "2b", 0, 0, 0.25], ["Al", "4f", "1/3", "2/3", 0.1765], ["C", "2c", "1/3", "2/3", 0.25], ["C", "4e", 0, 0, 0.151], ["C", "4f", "1/3", "2/3", 0.0497]], "relaxed_in": "r²SCAN", "starting_structure": "a calculated one from the Materials Project"}, "ground_state": {"method": "r²SCAN", "program": "our DFT code", "energy_above_hull_meV_per_atom": 0, "magnetic_order": "none"}, "notes_on_the_results": {"notes": ["No expansion was calculated, since the quasi-harmonic approximation needs every phonon to be real.", "There are imaginary modes at 2 of the 4 wavevectors that were calculated. The lowest calculated mode is 42i cm⁻¹ at M. It has 85% of its kinetic energy on Al, and moves the atoms mostly along c. Al moves furthest. So the crystal, as calculated, would distort at 0 K, unless zero-point motion prevents it. Heat can make such a structure stable, which harmonic phonons can't show. The interpolation between the waves goes down to 87i cm⁻¹, which may be its own error."]}, "run_times": {"this_property": ["Our DFT code, r²SCAN single point (22 atoms, 288 k-points): 39 s on 4 vCPUs (AMD EPYC).", "Our DFT code, r²SCAN single point, 66 runs: from 34 s (22 atoms, 288 k-points) to 2.8 min (44 atoms, 256 k-points) on 16 vCPUs (AMD EPYC), summing to 1.8 h.", "Our DFT code, r²SCAN single point, 7 runs: from 17 s (22 atoms, 512 k-points) to 6.3 min (44 atoms, 256 k-points) on 16 vCPUs (AMD EPYC), summing to 27 min.", "phonopy, phonon spectrum and thermal properties from given force constants (22 atoms): 2 s on 4 vCPUs (AMD EPYC).", "phonopy, phonon density of states from given force constants (22 atoms): 2 s on 4 vCPUs (AMD EPYC).", "Together these used 36 vCPU-hours."]}}